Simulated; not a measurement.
{"formula": "HgNi2S3", "space_group": "P-3m1", "property": "optical response and colour of a metal", "method": {"name": "r²SCAN", "program": "dft", "known_error": "In our tests on 21 metals, its reflectance near 633 nm missed the measured one by 4 percentage points in the median, but by 19 to 28 in copper, TiN and AuAl₂, and in an earlier test by 38 in VN."}, "notes": ["The spectrum is that of independent particles, without local fields or spin–orbit coupling. The free electrons' damping isn't calculated, but taken as 0.1 eV. The transitions between bands are smeared by 0.1 eV, and their lifetimes, which would smooth peaks and dips, are left out.", "A reflectance is a flat surface's at normal incidence, and the colour is that of its mirror reflection in daylight. They and ε are means over polarisations. The film is free-standing and has that mean ε, and the sunlight is AM1.5G. The sphere is far smaller than the wavelength, and a value for a range is a mean over photon energy.", "The lowest plasmon is taken as the first energy at which ε₁ rises through zero with an ε₂ under 2, or under 5 if that zero is sharp. The strongest peak of energy loss can lie far higher. Over 8 eV ε₁ often grazes zero, so the plasmon can be many eV wide, and another zero could have counted. Its energy hasn't been tested against measurement."], "values": {"unscreened_plasma_energy_of_free_electrons_eV": 2.42, "least_unscreened_plasma_energy_over_polarisations_eV": 2.17, "polarisation_of_plasmon_and_onset": "across c", "lowest_plasmon_eV": 19.32, "interband_onset_eV": null, "reflectance_percent": {"450 nm": 53, "550 nm": 48, "633 nm": 48, "650 nm": 48}, "permittivity_at_633_nm": {"ε1": 4.6, "ε2": 18}, "interband_ε2": {"0.5 eV": 47, "0.75 eV": 28, "1 eV": 19, "1.25 eV": 13, "1.5 eV": 18, "2 eV": 17, "3 eV": 10, "5 eV": 6.9}, "colour_CIELAB": {"L*": 75, "a*": 2, "b*": -5, "C*": 5}, "sunlight_absorbed_by_an_opaque_piece_percent": 50, "daylight_through_a_10_nm_film_percent": 26, "width_of_hyperbolic_range_eV": 0.0, "absorption_of_a_small_sphere_in_water_um2_per_um3": {"400 to 700 nm": 17, "700 to 1350 nm": 6.3}, "mean_interband_ε2_from_800_to_2500_nm": 23}, "structure": {"cell": {"a": 6.679, "c": 5.266}, "sites": [["Hg", "2d", "1/3", "2/3", 0.3677], ["Ni", "1a", 0, 0, 0], ["Ni", "3e", 0.5, 0, 0], ["S", "6i", 0.1724, 0.8276, 0.7873]], "relaxed_in": "r²SCAN", "starting_structure": "a calculated one, made by putting other elements into a structure from the Materials Project or the Crystallography Open Database and relaxing it with the learned potential PET-OMat"}, "ground_state": {"method": "r²SCAN", "program": "dft", "energy_above_hull_meV_per_atom": 0, "magnetic_order": "none"}, "notes_on_the_results": {"notes": ["The free electrons' plasma energy is 2.42 eV (2.5 across c and 2.2 along c). The plasmon is given for light polarised across c, where the crystal conducts best. That polarisation's ε₁ first rises through zero at 1.15 eV, but with an ε₂ of 14 that is too damped to count as a plasmon. The lowest zero that is sharp, or has little loss, is the plasmon at 19.32 eV. By axis, the lowest plasmons are: none under 8 eV (a zero at 1.15 eV is too damped) across c and 3.43 eV (a zero at 0.48 eV is too damped) along c.", "Up to 8 eV, the mean ε₂ of the transitions between bands has local peaks of 20 at 1.6 eV and 7.0 at 5.0 eV. For light polarised across c, the ε₂ of the transitions between bands is already over 1 at 0.3 eV, the lowest energy that is looked at, so no onset is given. A clear window, in which it stays under 1 just above the plasmon, is looked for only where the plasmon lies under 5 eV.", "Between 0.5 and 5 eV, a small sphere of it in water absorbs with its most prominent peak at 3.36 eV, where its cross-section for each volume is 55 μm² per μm³ and ε is −1.0 + 4.8i for the polarisation that absorbs most. The sphere's plasmon needs ε₁ near −3.5 and a small ε₂.", "From 0.49 eV to 1.14 eV, ε₁ is negative for one polarisation and positive for another, and that is the widest of several such stretches. But to count as hyperbolic it has to be larger in size than ε₂ in both, and no such range is 0.05 eV wide. Within that stretch it comes nearest at 0.85 eV, where ε is −9.5 + 23i across c and 8.5 + 21i along c."]}, "run_times": {"this_property": ["r²SCAN single point with independent-particle optics (12 atoms, 384 k-points, 156 bands, k·p interpolation between the k-points): 2.9 min on 4 vCPUs (Intel Xeon)."]}}